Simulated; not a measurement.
{"formula": "Ni5Ir2Ga", "space_group": "Fmmm", "property": "magnetic ground state among collinear orders", "method": {"name": "r²SCAN", "program": "dft", "known_error": "On metals of V to Ni other than oxides and halides in our tests, it told rightly whether a magnet has a net moment or is an antiferromagnet in 82 of 96, made strong magnets' net moments 14% too large on average, and gave moments to 13 of 22 that have no magnetic order. Its competing phases and elements may have used any of our builds. Put on one zero, their energies agreed within 0.13 meV per atom in nine of ten, but about one magnetic run in fifty ended in another state."}, "notes": ["The moments are spins alone, and a site's is that within a sphere whose radius is about 0.4 of its atom's shortest bond.", "A label such as Ni1 counts that element's sites, in the structure's order.", "The values with spin–orbit coupling rest on a further run, with no atom moved and the spins started along c. All the others leave it out.", "Moments that are too large can reverse the polarisation's sign, as they do in iron.", "In our tests r²SCAN made most magnetic metals' net moments too large, a few by over half. A weak moment can be several times too large, and even a large one may not be real."], "caution": "Some of these results are doubtful; see the notes after them.", "values": {"magnetic_order": "ferromagnetic", "kind_of_order_is_decided_in_this_method": true, "net_moment_μB_per_formula_unit": 4.3, "magnetisation_T": 0.52, "site_moments_μB": {"Ni1": 0.65, "Ni2": 0.68, "Ir": 0.59}, "spin_polarisation_at_fermi_level_percent": -27, "with_spin_orbit": {"sizes_of_spin_moments_μB": {"Ni": 0.56, "Ir": 0.44}, "net_spin_moment_μB_per_formula_unit": 3.47}, "without_it_on_the_same_k_points": {"sizes_of_spin_moments_μB": {"Ni": 0.68, "Ir": 0.59}, "net_spin_moment_μB_per_formula_unit": 4.3}, "list_of_orders": [{"order": "parallel spins", "energy_meV_per_magnetic_atom": 0}, {"order": "spins opposed in all of the Ni2–Ni2 pairs at 2.57 Å (0.2 to 0.5 μB on Ni and 0.1 μB on Ir)", "energy_meV_per_magnetic_atom": 13.3}, {"order": "no moments", "energy_meV_per_magnetic_atom": 16.2}]}, "structure": {"cell": {"a": 5.2, "b": 7.241, "c": 10.189}, "sites": [["Ni", "4a", 0, 0, 0], ["Ni", "16j", 0.25, 0.25, 0.124], ["Ir", "8i", 0, 0, 0.2451], ["Ga", "4b", 0, 0, 0.5]], "relaxed_in": "r²SCAN", "starting_structure": "a calculated one from the Alexandria database"}, "ground_state": {"method": "r²SCAN", "program": "dft", "energy_above_hull_meV_per_atom": 63}, "notes_on_the_results": {"notes": ["By their coarse meshes of k-points, the list's energies can be several meV off.", "The polarisation is averaged over about 0.1 eV, and is negative since it favours the minority spin.", "This is the lowest state found from 28 collinear starts. The list's distances and energies, per Ni or Ir atom, are from rougher runs with fewer k-points, on the structure relaxed from parallel spins. With the two compared states relaxed and with the full k-points, the best other state lies 10.3 meV per Ni or Ir atom higher."]}}